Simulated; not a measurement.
{"formula": "Ti2Ni2PtCuAl2", "space_group": "P-4m2", "property": "Bader charges", "method": {"name": "r²SCAN, with Bader's analysis of the density", "program": "our DFT code", "known_error": "In our tests on over 100 crystals, our DFT code's and VASP's mean charges of an element differed by 0.01 e in the median, and by about 0.3 e at most, in perchlorates, where our DFT code's match a calculation with all the electrons."}, "notes": ["Sites are numbered by element in the order of the structure's list, and are given only where an element's atoms differ by 0.05 e or more.", "A Bader charge is not an oxidation state: in a salt it's usually smaller, and in an alloy it also counts how the atoms share the space.", "Our own script averages the atoms' charges, and gives any maximum of the density on a bond between two like atoms of a non-metal or metalloid to those atoms.", "Electrons between the atoms, as in an electride, count as an atom's unless the density has a maximum there.", "The values leave out spin–orbit coupling."], "structure": {"cell": {"a": 4.205, "c": 6.07}, "sites": [["Ti", "2g", 0, 0.5, 0.2572], ["Ni", "1a", 0, 0, 0], ["Ni", "1c", 0.5, 0.5, 0.5], ["Pt", "1b", 0.5, 0.5, 0], ["Cu", "1d", 0, 0, 0.5], ["Al", "2g", 0, 0.5, 0.7425]], "relaxed_in": "r²SCAN", "starting_structure": "a calculated one from the Open Quantum Materials Database"}, "values": {"mean_charges_e": {"Ti": 1.45, "Ni": -1.18, "Pt": -2.44, "Cu": -1.29, "Al": 1.6}, "charges_of_unlike_sites_e": {"Ni1": -0.97, "Ni2": -1.39}, "mean_basin_volumes_Å3": {"Ti": 9.5, "Ni": 16.2, "Pt": 24.4, "Cu": 16.8, "Al": 7.3}}, "ground_state": {"method": "r²SCAN", "program": "our DFT code", "energy_above_hull_meV_per_atom": 44, "magnetic_order": "none"}, "run_times": {"this_property": ["Our DFT code, r²SCAN single point with Bader charges (8 atoms, 810 k-points): 92 s on 4 vCPUs (Intel Xeon)."]}}